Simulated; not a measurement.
{"formula": "BaAu2", "space_group": "P6/mmm", "property": "plasma frequency and Fermi velocity", "method": {"name": "r²SCAN", "program": "The DFT code and BoltzTraP2 26.3.1", "known_error": "In our tests on 28 metals, its plasma frequencies missed the measured ones by 13% in the median and were mostly too high, most of all in the magnets Fe and FeSn, at 1.7 and 2.6 times the measured."}, "notes": ["BoltzTraP2 interpolated the bands from 480 irreducible k-points. The sums over the Fermi surface are at 300 K, without spin–orbit coupling. The plasma frequency is Drude's, unscreened. All electrons are taken to have one mean free path λ, which isn't calculated. Correlations that make electrons heavier are left out."], "structure": {"cell": {"a": 4.841, "c": 4.196}, "sites": [["Ba", "1a", 0, 0, 0], ["Au", "2d", "1/3", "2/3", 0.5]], "relaxed_in": "r²SCAN", "starting_structure": "a measured one from the Crystallography Open Database"}, "values": {"plasma_frequency_eV": 4.17, "rms_fermi_velocity_1e5_m_per_s": 8.5, "resistivity_times_mean_free_path_1e-16_ohm_m2": 24.8, "lowest_plasma_frequency_eV": 3.17, "highest_plasma_frequency_eV": 4.59, "resistivity_times_mean_free_path_along_best_axis_1e-16_ohm_m2": 21.1, "resistivity_times_mean_free_path_along_worst_axis_1e-16_ohm_m2": 38.6}, "ground_state": {"method": "r²SCAN", "program": "dft", "energy_above_hull_meV_per_atom": 0, "magnetic_order": "none"}, "notes_on_the_results": {"notes": ["The plasma frequency is 4.59 eV in the ab plane and 3.17 along c, with a root mean square of 4.17.", "The resistivity times λ is 21.1 × 10⁻¹⁶ Ω m² in the ab plane and 38.6 along c, with a harmonic mean of 24.8."]}, "run_times": {"this_property": ["r²SCAN single point with band energies, 5 runs (3 atoms, 640 k-points): from 3 s (bands at 84 k-points) to 7 s (bands at 480 k-points) on 4 vCPUs (AMD EPYC), summing to 25 s.", "BoltzTraP2, band interpolation and Boltzmann transport, 3 runs (3 atoms, 3 bands): from 9 s (216 irreducible k-points) to 11 s (84 irreducible k-points) on 4 vCPUs (Intel Xeon), summing to 29 s.", "Together these used 3.6 vCPU-minutes."]}}